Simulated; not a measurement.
{"formula": "Pd8GaSb2", "space_group": "Immm", "property": "plasma frequency and Fermi velocity", "method": {"name": "r²SCAN", "program": "The DFT code and BoltzTraP2 26.3.1", "known_error": "In our tests on 28 metals, its plasma frequencies missed the measured ones by 13% in the median and were mostly too high, most of all in the magnets Fe and FeSn, at 1.7 and 2.6 times the measured."}, "notes": ["BoltzTraP2 interpolated the bands from 1319 irreducible k-points. The sums over the Fermi surface are at 300 K, without spin–orbit coupling. The plasma frequency is Drude's, unscreened. All electrons are taken to have one mean free path λ, which isn't calculated. Correlations that make electrons heavier are left out."], "values": {"plasma_frequency_eV": 4.34, "rms_fermi_velocity_1e5_m_per_s": 6.27, "resistivity_times_mean_free_path_1e-16_ohm_m2": 17.2, "lowest_plasma_frequency_eV": 3.82, "highest_plasma_frequency_eV": 4.94, "resistivity_times_mean_free_path_along_best_axis_1e-16_ohm_m2": 13.7, "resistivity_times_mean_free_path_along_worst_axis_1e-16_ohm_m2": 22.5}, "structure": {"cell": {"a": 4.093, "b": 7.483, "c": 11.774}, "sites": [["Pd", "4g", 0, 0.3034, 0], ["Pd", "4i", 0, 0, 0.133], ["Pd", "8l", 0, 0.2341, 0.3385], ["Ga", "2b", 0, 0.5, 0.5], ["Sb", "4j", 0.5, 0, 0.3145]], "relaxed_in": "r²SCAN", "starting_structure": "a calculated one from the Alexandria database"}, "ground_state": {"method": "r²SCAN", "program": "dft", "energy_above_hull_meV_per_atom": 34, "magnetic_order": "none"}, "notes_on_the_results": {"notes": ["The plasma frequency is 4.94 eV along b, 4.19 along c and 3.82 along a, with a root mean square of 4.34. On their own k-mesh, these sums have 0.30 states per eV and atom at the Fermi level.", "The resistivity times λ is 13.7 × 10⁻¹⁶ Ω m² along b, 17.6 along c and 22.5 along a, with a harmonic mean of 17.2."]}, "run_times": {"this_property": ["r²SCAN single point with band energies, 8 runs (11 atoms, 288 k-points): from 10 s (bands at 192 k-points) to 40 s (bands at 320 k-points) on 16 vCPUs, summing to 3.1 min.", "BoltzTraP2, band interpolation and Boltzmann transport, 4 runs (11 atoms, 5 bands): from 4 s (77 irreducible k-points) to 13 s (1,319 irreducible k-points) on 4 vCPUs (AMD EPYC), summing to 26 s.", "Together these used 52 vCPU-minutes."]}}